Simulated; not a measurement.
{"formula": "LuNiSn4", "space_group": "Cmmm", "property": "surface energy and work function", "of": {"face": "(0 1 0)", "terminations": ["Lu, with Sn at 0.62 Å beneath it as cut", "2 Sn, with Ni at 1.62 Å beneath it as cut"]}, "method": {"name": "r²SCAN on a slab", "program": "dft", "known_error": "In our r²SCAN tests, work functions were 0.2 eV too low on average and up to 0.7 (37 faces of 16 crystals), and five elements' mean surface energies within 21% of measurement; compounds' are untested."}, "notes": ["The surface stress is rough: in our test on one face of a metal, it went from 0.8 to 1.9 N/m with the mesh and the thickness.", "The cut breaks 20.8 Lu–Sn (3.21 Å) and 10.4 Sn–Sn (3.68 Å) bonds per nm², for the two new faces together.", "The slab's two sides differ, so its energy and stress are their means, and any pair of numbers is in the order of the terminations.", "The slab is bare and stoichiometric. A learned potential (PET-OMat) chose its cut and starting positions, from which r²SCAN relaxed it, with its middle held. A reconstruction may have been missed, and no other thickness was tried.", "The values leave out spin–orbit coupling.", "The remaining notes are on the crystal's structure and ground state.", "r²SCAN puts grey tin, the reference for Sn, about 0.1 eV per atom too far below white tin, the metal (against the real difference in Mehl et al., arXiv:2010.07168). So a metal's formation energy can be about 0.1 eV too high for each Sn atom, as our fit to measured intermetallics also finds, with a wide scatter. That changes its energy above the hull only where elemental Sn is a competing phase."], "structure": {"cell": {"a": 4.363, "b": 28.274, "c": 4.398}, "sites": [["Lu", "4i", 0, 0.3073, 0], ["Ni", "4j", 0, 0.0524, 0.5], ["Sn", "2a", 0, 0, 0], ["Sn", "2c", 0.5, 0, 0.5], ["Sn", "4i", 0, 0.1094, 0], ["Sn", "4j", 0, 0.2145, 0.5], ["Sn", "4j", 0, 0.3902, 0.5]], "relaxed_in": "r²SCAN", "starting_structure": "a calculated one from the Materials Project", "slab": {"atoms": 12, "thickness_A": 14.1, "surface_cell": {"a": 4.4, "b": 4.36, "gamma": 90.0}}}, "values": {"mean_surface_energy_J_per_m2": 0.77, "work_function_eV": [3.11, 4.35], "mean_tensile_surface_stress_averaged_over_directions_N_per_m": 0.7, "outer_atoms_move_out_from_slab_middle_A": [{"Lu": -0.4}, {"Sn": 0.06}]}, "ground_state": {"method": "r²SCAN", "program": "dft", "energy_above_hull_meV_per_atom": 68, "magnetic_order": "none"}, "notes_on_the_results": {"notes": ["Another cut of this face gives 0.8 J/m², as the mean of its two sides."]}, "run_times": {"this_property": ["The learned potential PET-OMat, first guess at the structure, which DFT may not use (12 atoms): 9 s on 4 vCPUs (Intel Xeon).", "The learned potential PET-OMat, screening and relaxations of candidate slabs, 3 runs (at most 112 atoms): from 33 s (1 face) to 7.4 min (16 faces) on 16 vCPUs (AMD EPYC), summing to 8.8 min.", "r²SCAN relaxation in a fixed cell, 5 runs (cell with vacuum): from 42 s (12 atoms, 81 k-points, 4 steps) to 13 min (72 atoms, 18 k-points, 6 steps) on 16 vCPUs (Intel Xeon), summing to 25 min.", "r²SCAN single point, 10 runs: from 27 s (12 atoms, 169 k-points, cell with vacuum) to 3.9 min (72 atoms, 26 k-points, cell with vacuum) on 16 vCPUs (Intel Xeon), summing to 16 min.", "Together these used 13 vCPU-hours.", "These runs were for 5 cuts of its faces together."]}}